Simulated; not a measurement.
{"series": "MoOCl2* → MoCl2* + O*, on the clean faces of conductors", "what_changes": "the face", "about": "These values are gathered from the members' own records, and the series may have further members that aren't given here. A pair of members is compared in the methods that have both. The methods disagree on it if two put it in opposite orders, each by more than any stated margin, and it's otherwise too close to tell if one is within that margin. Signs are counted likewise. A percentage is null where the mean size is within the margin. Agreement between methods doesn't show that they're right.", "quantities": [{"quantity": "the reaction's energy, in eV", "methods_and_checks": ["Plane-wave PAW DFT. rev-vdW-DF2 made the structures and vibrations, from starts that learned potentials proposed, and r²SCAN+rVV10, optB88-vdW and RPBE are single points on those structures. optB88-vdW is close kin to rev-vdW-DF2, so their agreement shows little, and RPBE has no dispersion, so it binds large fragments too weakly. A star marks what is adsorbed. Each fragment is alone in its cell on a clean face, where a film that grows is crowded and rough. Energies are electronic, with no zero-point energy unless they say so. Against 9 binding energies of H, O and small molecules on Ru, Rh and Ir, derived from measurements, the mean absolute error was 0.33 eV (29% of the mean size) in rev-vdW-DF2, 0.49 (43%) in r²SCAN+rVV10, 0.33 (29%) in optB88-vdW and 0.29 (25%) in RPBE. In rev-vdW-DF2, all of them were too strong. RPBE's error is mostly that of NH₃ and two alkanes, which it binds too weakly or not at all. In rev-vdW-DF2, 7 differences between them of over 0.2 eV (0.61 on average) were 25% off, and 100% had the right sign. So rev-vdW-DF2 missed our pass mark (0.2 eV and 25%, with differences under 50% off and 85% right in sign). Trends between faces are barely tested. No measured case had a halogen, a precursor or a large ligand, or was on Mo or a compound. In all 26 whole reactions that were checked against tabulated enthalpies (of metal halides, carbonyls and RuO₄), all four methods put the way from the gaseous precursor to the film too far uphill, by a mean 1.6 to 1.9 eV a molecule (47% to 57% of the mean size). Their spread doesn't show this error, and how it's shared among the steps is unknown."], "members": [{"member": "Mo(110)", "rev-vdW-DF2": -0.74, "r²SCAN+rVV10": -0.73, "optB88-vdW": -0.75, "RPBE": -0.85}, {"member": "Mo(111)", "rev-vdW-DF2": 0.01, "r²SCAN+rVV10": 0.04, "optB88-vdW": 0.02, "RPBE": 0.08}, {"member": "Mo(321)", "rev-vdW-DF2": -0.48, "r²SCAN+rVV10": -0.51, "optB88-vdW": -0.49, "RPBE": -0.61}, {"member": "Mo₃Si(110)", "rev-vdW-DF2": 0.06, "r²SCAN+rVV10": 0.09, "optB88-vdW": 0.08, "RPBE": 0.13}, {"member": "Mo₅Si₃(110)", "rev-vdW-DF2": -0.67, "r²SCAN+rVV10": -0.74, "optB88-vdW": -0.68, "RPBE": -0.61}, {"member": "hexagonal MoSi₂(10-11)", "rev-vdW-DF2": 0.27, "r²SCAN+rVV10": 0.01, "optB88-vdW": 0.33, "RPBE": -0.04}, {"member": "tetragonal MoSi₂(110)", "rev-vdW-DF2": 0.22, "r²SCAN+rVV10": -0.02, "optB88-vdW": 0.25, "RPBE": 0.0}, {"member": "tetragonal MoSi₂(112)", "rev-vdW-DF2": -0.62, "r²SCAN+rVV10": -0.61, "optB88-vdW": -0.62, "RPBE": -0.72}, {"member": "β-Mo₂N(001)", "rev-vdW-DF2": 0.41, "r²SCAN+rVV10": 0.46, "optB88-vdW": 0.38, "RPBE": 0.5}], "agreement": {"margin": 0.05, "all methods but RPBE": {"on_each_member's_sign": {"agree": 6, "disagree": 0, "too_close_to_tell": 3}, "on_each_pair's_order": {"agree": 27, "disagree": 3, "too_close_to_tell": 6}}, "all methods": {"on_each_member's_sign": {"agree": 6, "disagree": 0, "too_close_to_tell": 3}, "on_each_pair's_order": {"agree": 26, "disagree": 5, "too_close_to_tell": 5}}, "r²SCAN+rVV10 against rev-vdW-DF2": {"on_each_member's_sign": {"agree": 6, "disagree": 0, "too_close_to_tell": 3}, "on_each_pair's_order": {"agree": 28, "disagree": 3, "too_close_to_tell": 5}, "mean_difference": -0.0522, "mean_absolute_difference_as_percent_of_the_mean_size": 21.0, "mean_absolute_difference_in_changes_between_members_as_percent_of_their_mean_size": 23.8}, "optB88-vdW against rev-vdW-DF2": {"on_each_member's_sign": {"agree": 8, "disagree": 0, "too_close_to_tell": 1}, "on_each_pair's_order": {"agree": 32, "disagree": 0, "too_close_to_tell": 4}, "mean_difference": 0.00667, "mean_absolute_difference_as_percent_of_the_mean_size": 5.2, "mean_absolute_difference_in_changes_between_members_as_percent_of_their_mean_size": 5.8}, "RPBE against rev-vdW-DF2": {"on_each_member's_sign": {"agree": 6, "disagree": 0, "too_close_to_tell": 3}, "on_each_pair's_order": {"agree": 28, "disagree": 4, "too_close_to_tell": 4}, "mean_difference": -0.0644, "mean_absolute_difference_as_percent_of_the_mean_size": 33.3, "mean_absolute_difference_in_changes_between_members_as_percent_of_their_mean_size": 31.5}}}, {"quantity": "the barrier, as the rise from the reactants to the highest of them, the top and the products, in eV", "methods_and_checks": ["Plane-wave PAW DFT. rev-vdW-DF2 made the structures and vibrations, from starts that learned potentials proposed, and r²SCAN+rVV10, optB88-vdW and RPBE are single points on those structures. optB88-vdW is close kin to rev-vdW-DF2, so their agreement shows little, and RPBE has no dispersion, so it binds large fragments too weakly. A star marks what is adsorbed. Each fragment is alone in its cell on a clean face, where a film that grows is crowded and rough. Energies are electronic, with no zero-point energy unless they say so. Against 15 barriers of small molecules on Ru, Rh, Ir and NiAl, derived from measurements (three are those of functionals that match molecular beams, one of them RPBE), the mean absolute error was 0.41 eV (46% of the mean size) in rev-vdW-DF2, 0.50 (55%) in r²SCAN+rVV10, 0.35 (39%) in optB88-vdW and 0.16 (18%) in RPBE. On average rev-vdW-DF2 put the 7 from the gas 0.56 eV (77%) too low, the 5 splittings on the surface 0.29 eV (31%) too low and the 3 recombinations 0.28 eV (22%) too high. In rev-vdW-DF2, 29 differences between them of over 0.2 eV (0.87 on average) were 58% off, and 86% had the right sign. So rev-vdW-DF2 missed our pass mark (0.2 eV and 25%, with differences under 50% off and 85% right in sign). RPBE met it. Trends between faces are barely tested. No measured case had a halogen, a precursor or a large ligand, or was on Mo or a silicide. In all 26 whole reactions that were checked against tabulated enthalpies (of metal halides, carbonyls and RuO₄), all four methods put the way from the gaseous precursor to the film too far uphill, by a mean 1.6 to 1.9 eV a molecule (47% to 57% of the mean size). Their spread doesn't show this error, and how it's shared among the steps is unknown."], "members": [{"member": "Mo(110)", "note": "On a rigid slab the saddle has no imaginary mode, so its lowest one is left out of the rates.", "rev-vdW-DF2": 0.19, "r²SCAN+rVV10": 0.15, "optB88-vdW": 0.19, "RPBE": 0.04}, {"member": "Mo(111)", "rev-vdW-DF2": 0.66, "r²SCAN+rVV10": 0.78, "optB88-vdW": 0.62, "RPBE": 0.35}, {"member": "Mo(321)", "rev-vdW-DF2": 0.38, "r²SCAN+rVV10": 0.39, "optB88-vdW": 0.36, "RPBE": 0.27}, {"member": "Mo₃Si(110)", "rev-vdW-DF2": 0.4, "r²SCAN+rVV10": 0.35, "optB88-vdW": 0.38, "RPBE": 0.38}, {"member": "Mo₅Si₃(110)", "rev-vdW-DF2": 0.82, "r²SCAN+rVV10": 0.83, "optB88-vdW": 0.81, "RPBE": 0.83}, {"member": "hexagonal MoSi₂(10-11)", "rev-vdW-DF2": 1.19, "r²SCAN+rVV10": 0.97, "optB88-vdW": 1.24, "RPBE": 0.94}, {"member": "tetragonal MoSi₂(110)", "rev-vdW-DF2": 0.79, "r²SCAN+rVV10": 0.75, "optB88-vdW": 0.8, "RPBE": 0.67}, {"member": "tetragonal MoSi₂(112)", "rev-vdW-DF2": 0.26, "r²SCAN+rVV10": 0.33, "optB88-vdW": 0.28, "RPBE": 0.26}, {"member": "β-Mo₂N(001)", "rev-vdW-DF2": 1.03, "r²SCAN+rVV10": 1.05, "optB88-vdW": 0.98, "RPBE": 0.95}], "agreement": {"margin": 0.05, "all methods but RPBE": {"on_each_member's_sign": {"agree": 9, "disagree": 0}, "on_each_pair's_order": {"agree": 30, "disagree": 1, "too_close_to_tell": 5}}, "all methods": {"on_each_member's_sign": {"agree": 8, "disagree": 0, "too_close_to_tell": 1}, "on_each_pair's_order": {"agree": 28, "disagree": 1, "too_close_to_tell": 7}}, "r²SCAN+rVV10 against rev-vdW-DF2": {"on_each_member's_sign": {"agree": 9, "disagree": 0}, "on_each_pair's_order": {"agree": 30, "disagree": 1, "too_close_to_tell": 5}, "mean_difference": -0.0133, "mean_absolute_difference_as_percent_of_the_mean_size": 10.1, "mean_absolute_difference_in_changes_between_members_as_percent_of_their_mean_size": 24.9}, "optB88-vdW against rev-vdW-DF2": {"on_each_member's_sign": {"agree": 9, "disagree": 0}, "on_each_pair's_order": {"agree": 34, "disagree": 0, "too_close_to_tell": 2}, "mean_difference": -0.00667, "mean_absolute_difference_as_percent_of_the_mean_size": 3.8, "mean_absolute_difference_in_changes_between_members_as_percent_of_their_mean_size": 8.7}, "RPBE against rev-vdW-DF2": {"on_each_member's_sign": {"agree": 8, "disagree": 0, "too_close_to_tell": 1}, "on_each_pair's_order": {"agree": 31, "disagree": 0, "too_close_to_tell": 5}, "mean_difference": -0.114, "mean_absolute_difference_as_percent_of_the_mean_size": 18.4, "mean_absolute_difference_in_changes_between_members_as_percent_of_their_mean_size": 30.7}}}]}